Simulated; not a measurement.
{"formula": "Li2O2", "space_group": "P-62m", "property": "electronic permittivity and Born charges", "method": {"name": "HSE06 perturbation theory, with the ions held, on the structure from r²SCAN", "program": "dft", "known_error": "In our tests of HSE06 on 19 crystals without moments, the electronic permittivity was typically 2% from the measured one, and at worst 35% too low."}, "notes": ["The indices and the reflectance, at normal incidence, hold well below the gap and above the vibrations, and the polarisability is by Clausius and Mossotti's relation. A single permittivity is a mean over directions, and the single index and the reflectance follow from the mean electronic permittivity. The principal indices are listed lowest first, and the birefringence is their spread.", "Tensors have x along a and y in the plane of a and b, and a Born tensor is that of the atom at its site's listed position, with a row for each direction of the field. An element's sites are numbered in the structure's order.", "The structure's stability wasn't tested in HSE06.", "The remaining notes are on the crystal's structure and ground state.", "The gap in r²SCAN is typically 20 to 30% too narrow, by our tests."], "caution": "The crystal's structure or ground state is in some doubt; see the notes after the results.", "structure": {"cell": {"a": 5.306, "c": 3.953}, "sites": [["Li", "3f", 0.311, 0, 0], ["Li", "3g", 0.6449, 0, 0.5], ["O", "2e", 0, 0, 0.3097], ["O", "4h", "1/3", "2/3", 0.1917]], "relaxed_in": "r²SCAN", "starting_structure": "a guess, made by putting other elements into another crystal's structure, and relaxing or resizing it with learned potentials"}, "values": {"electronic_permittivity": 2.69, "refractive_index": 1.64, "principal_refractive_indices": [1.533, 1.533, 1.835], "birefringence": 0.302, "reflectance_below_the_gap": 0.059, "electronic_polarisability_Å3_per_formula_unit": 2.76, "electronic_permittivity_tensor": [[2.35, 0, 0], [0, 2.35, 0], [0, 0, 3.37]], "born_charges_e": [{"site": "Li1", "mean": 1.01, "tensor": [[1.06, 0, 0], [0, 1.08, 0], [0, 0, 0.88]]}, {"site": "Li2", "mean": 1.09, "tensor": [[1.08, 0, 0], [0, 1.04, 0], [0, 0, 1.15]]}, {"site": "O1", "mean": -1.05, "tensor": [[-1.07, 0, 0], [0, -1.07, 0], [0, 0, -1.02]]}, {"site": "O2", "mean": -1.05, "tensor": [[-1.06, -0.02, 0], [0.02, -1.06, 0], [0, 0, -1.01]]}]}, "ground_state": {"method": "r²SCAN", "program": "dft", "energy_above_hull_meV_per_atom": 14, "magnetic_order": "none"}, "notes_on_the_results": {"notes": ["The remaining notes are on the crystal's structure and ground state.", "The crystal lies 14 meV per atom above another structure of this formula, one from the Materials Project in space group P6_3/mmc."]}, "run_times": {"this_property": ["HSE06 single point (12 atoms, 36 k-points): 8 s on 16 vCPUs (AMD EPYC).", "HSE06 DFPT permittivity and Born charges with their ground state (12 atoms, 36 k-points, 6×6×6 k-mesh for the field's response in a reduced basis, 640-point k-mesh for the sum of the electric susceptibility, 3×3×3 k-mesh for the exact exchange in that response): 6.6 min on 16 vCPUs (AMD EPYC).", "Together these used 1.8 vCPU-hours."]}}